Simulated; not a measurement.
{"formula": "ZrWO4", "space_group": "I4_1/amd", "property": "magnetocrystalline anisotropy and orbital moments", "method": {"name": "r²SCAN with spin–orbit coupling, in the projected form, by second variation, and then self-consistently", "program": "dft", "known_error": "Our tests hardly cover such a crystal, and so don't give its error. r²SCAN has no unique form for spins that can tilt. On 60 random magnets with small cells, in the DFT code but with older PAW data and coarser k-meshes, the spin–orbit part in its multicollinear form, which we trust less, differed from the projected form's by a median of 21%, and had the other sign for 6."}, "notes": ["These values belong to the calculated collinear order, which may well not be the real one, and another order would have others.", "The anisotropy field is 2K/M, the magnetic hardness is √(K/μ₀M²), and the bound on the energy product is for a coercivity as large as that field.", "With 4d and 5d ions we have set three insulators against measurements, whose sizes are uncertain by a factor of two or three. For SrRu₂O₆ and NaOsO₃ r²SCAN gave the measured easy axis, but a smaller size, by up to about five times, or fifteen with canting left out. For (NH₄)₂ReF₆, with rubidium standing in for its ammonium, it gave about twice the size that a powder's susceptibility suggests, and the other sign.", "The anisotropy is for 0 K, and includes the dipolar energy. We haven't tested the orbital moments against measurements.", "The remaining notes are on the crystal's structure and ground state.", "The gap in r²SCAN+U may be too narrow, but a U on Mo or W can also open a gap in a crystal that is really a metal.", "The magnetic orders were compared without spin–orbit coupling, which is strong on W, and can change which is lowest.", "r²SCAN+U can choose the wrong magnetic order, or give one to a crystal that really has none."], "caution": "Some of these results are doubtful; see the notes after them.", "values": {"anisotropy_constant_MJ_per_m3": 5.91, "anisotropy_energy_meV_per_magnetic_atom": 2.3, "easy_axis": "c", "direction_is_clear_of_the_known_error": null, "anisotropy_field_T": 40, "magnetic_hardness_parameter": 7.42, "bound_on_the_energy_product_kJ_per_m3": 27, "spin_magnetisation_T": 0.37, "orbital_moments_μB": {"spins along c": {"W": -0.22, "O": 0.006}, "spins along a": {"W": -0.206, "O": 0.006}}}, "structure": {"origin_choice": 2, "cell": {"a": 5.026, "c": 10.055}, "sites": [["Zr", "4a", 0, 0.75, 0.125], ["W", "4b", 0, 0.25, 0.375], ["O", "16f", 0.2561, 0, 0]], "relaxed_in": "r²SCAN+U (U = 3 eV on W)", "starting_structure": "a calculated one from the Alexandria database"}, "ground_state": {"method": "r²SCAN+U", "program": "dft", "energy_above_hull_meV_per_atom": 42, "magnetic_order": "ferromagnetic"}, "notes_on_the_results": {"notes": ["These values may be far off, even in sign, since it is an insulator whose W has 2 of one spin's d orbitals, and none of the other's, over 80% full.", "Spin–orbit coupling is added to the collinear state by second variation, and then self-consistently. In r²SCAN the spin moments within atomic spheres are W 1.09, O 0.03 μB. This calculation leaves out the U, so its moments and gap differ from the ground state's. Without spin–orbit coupling, and on a rough k-mesh, the gap is about 1.4 eV. With the coupling, the narrowest in the self-consistent runs is 1.37 eV.", "The easy axis comes out as c. Spins at right angles to it, along a, cost 2.34 meV per magnetic atom more, so K = 5.91 MJ/m³, to within about 0.01 from the k-points and their smearing.", "In meV per magnetic atom, the energy along a less that along c is made of +2.36 from spin–orbit coupling in second variation, −0.03 from making it self-consistent and +0.00 from the dipolar fields between the atoms (without a sample's shape). Half the change in each element's spin–orbit energy is Zr −0.04, W +2.48, O +0.01. That splits what two elements cause together equally between them, and would add up to the first part if second order were exact.", "Orbital moments are means over a site's atoms, projected on orthogonalised (Löwdin) atomic orbitals, in second variation, and positive where parallel to the atom's spin.", "The dipolar part is summed over the spin density of the run without spin–orbit coupling. It leaves out each atom's field on itself, taking an atom to be all the points that lie nearest to it.", "In its projected form, r²SCAN sees the spin density only along the direction that is being tested, so a tilt of the spins away from that direction has no exchange field.", "The finest k-mesh has 600 points, with a smearing of 0.05 eV. The directions are compared by their free energies at that smearing. The PAW data and the cutoff, of 594 eV, are the defaults of the DFT code.", "The remaining notes are on the crystal's structure and ground state.", "One compound that might be among its lowest competing phases, W₈O₂₁ (from the Materials Project, space group Pbam, with 116 atoms in its primitive cell), went uncalculated, so the energy above the hull may be too low."]}, "run_times": {"this_property": ["r²SCAN single point (12 atoms, 75 k-points, spin-polarised): 5 s on 8 vCPUs (Intel Xeon).", "NumPy and SciPy, dipolar sum over the spin density: 5 s on 8 vCPUs (Intel Xeon).", "r²SCAN single point with force-theorem magnetic anisotropy, continued from the converged state (12 atoms, 75 k-points, 600-point k-mesh for the non-self-consistent bands, spin-polarised): 30 s on 8 vCPUs (Intel Xeon).", "r²SCAN+SOC single point, 2 runs (12 atoms, 600 k-points, non-collinear): 35 to 52 s each on 8 vCPUs (Intel Xeon).", "Together these used 17 vCPU-minutes."]}}